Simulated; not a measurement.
{"subject": "Diffusion of one Ru adatom on Ru(0001) with Mg in a quarter of its top layer", "series": ["Adatoms on Ru(0001) with Mg in a quarter of its top layer, in which the adatom changes", "Ru adatoms on Ru(0001), with a solute in a quarter of its top layer, in which the solute changes"], "substrate": "The cell has Mg₄Ru₆₀ and one adatom, in 10.76 × 10.76 Å at 60°, and is 21.9 Å high. It was cut from the hcp crystal (a = 2.691 Å in PBEsol, and r²SCAN+rVV10's c/a of 1.577), with close-packed rows along x, and its lowest 32 atoms are held. The added element's arrangement is a chosen model, p(2×2), and wasn't compared with others, such as mixed, clustered or misfitted ones. The clean slab was relaxed in each semilocal method, also from one random shake, which found nothing lower by over 0.02 eV. No other reconstruction was tried, whatever the real face does.", "method": {"PBEsol": "Plane-wave PAW in the DFT code, with a cutoff of 420 eV (the middle of a smooth one), 3 × 3 k-points centred on Γ, Gaussian smearing of 0.15 eV extrapolated to zero, and a dipole correction. Spin is collinear, with a free moment. Each site and saddle is converged to 0.03 eV/Å on DFT's own forces, and each saddle's DFT curvature along its path is negative or nearly zero, unless a doubt says otherwise. Forces had an SCF tolerance of 1e-6 eV an atom, which is looser than the default. Each energy had the default, and the program's search for lower electronic states. In a magnetic slab that search keeps the order of the slab's moments.", "r²SCAN+rVV10": "Converged in the same way at its own lattice constant (+0.2%), with a cutoff of 450 eV. Its points began at PBEsol's, and it had no search of its own for other sites or paths.", "RPBE": "Converged in the same way at its own lattice constant (+1.6%), with a cutoff of 420 eV. Its points began at PBEsol's, and it had no search of its own for other sites or paths.", "search": "The learned potential PET-MAD-S v1.6.0 and then PET-OMAD-S v1.0.0, corrected to this case's 37 PBEsol points, proposed the structures. From 16 unlike places it found 2 sites and traced 3 paths between sites, and 1 exchange with one surface atom, of which DFT followed the lowest if it came within about 0.6 eV of the hops. Every energy here is DFT's, but which sites a saddle joins, and the stability of each point in other directions, rest on that corrected potential.", "left_out": "The energies have no zero-point or thermal part, and no spin–orbit coupling. The cell is neutral, and the surface has no defects but those named."}, "known_errors": ["No measurement on a strained, capped, alloyed or partly covered metal was compared. Against 87 measured barriers on flat faces, mostly of metals, r²SCAN+rVV10's median error is 26% (0.08 eV), more often too high than too low, which misses our mark of 20%. Between cases that share an adatom or a substrate and differ by over 0.1 eV, it has the right order in 169 of 186 pairs, with a mean error of 47% of the mean difference. The measurements have errors too, and those of different laboratories sometimes differ severalfold. On the 67 that all three have, the median errors are 25% in r²SCAN+rVV10, 26% in PBEsol and 19% in RPBE.", "Against 26 measured adsorption energies of metal atoms, nearly all on metals, r²SCAN+rVV10's median error is 26% (0.53 eV; always guessing the measured median gives 15%), and it binds too strongly in 21. That misses our mark of 10%.", "A harder search from other starts, begun on another potential, was made for 24 random cases of this sort. It changed none of 31 barriers by over 0.03 eV, and 2 more had a value in only one of the searches. Rearranged structures are only met by chance, and it met one over 0.1 eV below the usual search's lowest in 1 of those cases. In one its lowest site was 1.6 eV (20%) higher.", "In 15 random cases on flat metals, two more layers with a finer k-mesh and more vacuum changed barriers by a mean of 0.01 eV (2% of their mean size) and at most 0.03 eV, and adsorption energies by a mean of 0.04 eV (1% or less of their mean size) and at most 0.14 eV. In 1 case the larger cell gave no barrier. In one more the two cells' lowest sites were unlike structures, 2.8 eV apart.", "In 11 random cases on flat metals, a wider cell changed barriers by a mean of 0.01 eV (3% of their mean size) and at most 0.07 eV, and adsorption energies by a mean of 0.04 eV (1% of their mean size) and at most 0.11 eV. In one more the two cells' lowest sites were unlike structures, 1.1 eV apart."], "meanings": "An adsorption energy is from the clean slab and the free atom, and is negative where the atom binds. A barrier for hopping is the highest saddle on the lowest route that was found from the adatom's lowest site to a copy of it, less that site's energy. A structure counts as rearranged, and not as a site, if an atom of the slab has left its place, or if the adatom lies over 2 Å below where it would touch the slab from above (by covalent radii). In an exchange the adatom takes a surface atom's place, and that atom becomes the adatom. Its barrier also counts from the lowest site.", "doubts": ["Some of these results are doubtful; see the notes after them."], "energies_eV": {"barrier for hopping, in the easiest direction": {"PBEsol": 1.925, "r²SCAN+rVV10": 1.722, "RPBE": 1.716}, "barrier for exchange with a surface atom": {"PBEsol": 2.413, "r²SCAN+rVV10": 2.277, "RPBE": 2.297}, "adsorption energy": {"PBEsol": -6.816, "r²SCAN+rVV10": -5.801, "RPBE": -5.33}, "energy after an exchange, from the adatom's lowest site": {"PBEsol": -1.277}}, "agreement_between_methods": ["The barrier for hopping spans 0.209 eV among these 3 methods, or 12% of their mean size.", "The adsorption energy spans 1.486 eV among these 3 methods, or 25% of their mean size.", "Of the easiest hop and exchange, the easiest hop is lower in PBEsol, r²SCAN+rVV10 and RPBE.", "They agree on the sign of each energy that more than one of them gives."], "rates_per_second": {"about": "At 25, 100, 250 and 400 °C, for crossing one copy of that saddle from the site that its barrier counts from, by transition-state theory with no tunnelling or recrossing. Every method takes PBEsol's prefactors, which treat the adatom alone, on a held slab, as a quantum harmonic oscillator. The prefactors haven't been checked against measurements, and an error of 0.1 eV in a barrier changes a rate 49-fold at 25 °C and 5.6-fold at 400 °C.", "hopping, in the easiest direction": {"prefactor": "4.3e12, 4.3e12, 4.3e12, 4.3e12 (from vibrations of 3.9, 3.9 and 6.2 THz at the site, and 3.3 and 6.8 THz across the saddle)", "PBEsol": "1.3e-20, 4.3e-14, 1.2e-6, 1.7e-2", "r²SCAN+rVV10": "3.4e-17, 2.4e-11, 1.1e-4, 5.5e-1", "RPBE": "4.3e-17, 2.9e-11, 1.3e-4, 6.1e-1", "fastest_over_slowest": "3.4e3, 6.6e2, 1.0e2, 37"}, "exchange with a surface atom": {"prefactor": "4.3e12, 4.3e12, 4.3e12, 4.3e12 (assumed to be that for hopping in the easiest direction, so these rates may be tenfold off or more)", "PBEsol": "7.0e-29, 1.1e-20, 2.4e-11, 3.7e-6", "r²SCAN+rVV10": "1.4e-26, 7.6e-19, 5.0e-10, 3.8e-5", "RPBE": "6.4e-27, 4.1e-19, 3.2e-10, 2.7e-5", "fastest_over_slowest": "2.0e2, 69, 20, 10"}}, "routes_in_PBEsol": {"barrier for hopping, in the easiest direction": "Routes of this height span the whole plane. On the corrected potential one of them has 2 moves, of 3.1 and 3.1 Å, and advances by (5.4, 0.0) Å.", "barrier for exchange with a surface atom": "On the corrected potential the Mg atom that is pushed out ends 5.3 Å from where the adatom was."}, "sites_and_saddles_in_PBEsol": {"lowest site": {"place": "an hcp hollow (above an atom of the second layer)", "nearest_neighbours_A": "3 Ru at 2.36", "height_over_the_clean_slab's_outermost_atom_A": 1.0, "most_displaced_atom_of_the_slab": "Ru, by 0.25 Å", "adatom's_Bader_charge_e": -0.36, "adatom's_Hirshfeld_moment_muB": 0.0, "change_in_the_work_function_eV": -0.26, "atoms_around_the_adatom_A": "Ru 0.00 0.00 0.00; Ru -1.53 -0.88 -1.57; Ru 1.53 -0.88 -1.57; Ru 0.00 1.76 -1.57; Mg 2.70 1.56 -0.92; Mg -2.70 1.56 -0.92; Mg 0.00 -3.12 -0.92; Ru 0.00 0.00 -3.65"}, "saddle of the hop": {"energy_over_the_lowest_site_eV": 1.925, "place": "0.6 Å from a bridge", "nearest_neighbours_A": "1 Ru at 2.19, 1 Mg at 2.55", "height_over_the_clean_slab's_outermost_atom_A": 1.28, "most_displaced_atom_of_the_slab": "Mg, by 0.21 Å", "adatom's_Bader_charge_e": -0.4, "adatom's_Hirshfeld_moment_muB": 0.0, "change_in_the_work_function_eV": -0.22, "adatom's_rough_share_of_the_motion_along_the_path": 0.87, "atoms_around_the_adatom_A": "Ru 0.00 0.00 0.00; Ru -0.49 0.73 -2.01; Mg 1.01 -1.90 -1.37; Ru 2.11 0.57 -1.80; Ru -1.70 -1.62 -1.84; Mg -1.74 2.93 -1.11; Ru 0.93 3.07 -1.91; Ru -3.22 0.70 -1.88; Ru -0.43 -0.91 -3.97"}, "saddle of the exchange": {"energy_over_the_lowest_site_eV": 2.413, "nearest_neighbours_A": "2 Ru at 2.28, 1 Mg at 2.61", "height_over_the_clean_slab's_outermost_atom_A": 0.74, "most_displaced_atom_of_the_slab": "Mg, by 1.73 Å, with its neighbours 1 Ru at 2.61, 1 Ru at 2.62, 1 Ru at 2.64 Å", "adatom's_Bader_charge_e": -0.44, "adatom's_Hirshfeld_moment_muB": 0.29, "cell's_moment_muB": 0.37, "change_in_the_work_function_eV": -0.46, "adatom's_rough_share_of_the_motion_along_the_path": 0.65, "atoms_around_the_adatom_A": "Ru 0.00 0.00 0.00; Ru 1.53 1.02 -1.35; Ru -1.53 1.02 -1.35; Mg 0.03 -2.55 0.59; Ru 2.47 -1.44 -1.29; Ru -2.48 -1.44 -1.29; Ru 0.00 3.29 -1.36; Ru 1.33 -0.59 -3.42; Ru -1.34 -0.59 -3.42; Ru 0.00 1.75 -3.42; Ru -1.29 -3.65 -1.41; Ru 1.29 -3.66 -1.42"}, "end of the exchange": {"energy_over_the_lowest_site_eV": -1.277, "nearest_neighbours_A": "3 Ru at 2.57, 2 Ru at 2.63, 2 Ru at 2.65, 2 Ru at 2.67", "height_over_the_clean_slab's_outermost_atom_A": -0.63, "most_displaced_atom_of_the_slab": "Mg, by 3.30 Å, with its neighbours 2 Ru at 2.64, 1 Ru at 2.73 Å", "place": "in the place of the atom that it pushed out", "adatom's_Bader_charge_e": -0.04, "adatom's_Hirshfeld_moment_muB": 0.0, "change_in_the_work_function_eV": -0.58, "atoms_around_the_adatom_A": "Ru 0.00 0.00 0.00; Ru 1.34 0.78 -2.05; Ru -1.33 0.78 -2.06; Ru 0.01 -1.54 -2.06; Ru 1.34 -2.26 0.01; Ru -1.29 2.29 0.01; Ru 1.32 2.30 0.01; Ru 2.65 -0.01 0.01; Ru -1.27 -2.35 0.00; Ru -2.67 0.07 0.00; Mg -2.58 -1.49 2.12; Ru -2.69 -1.55 -2.04; Ru 2.70 -1.55 -2.05; Ru 0.01 3.12 -2.05; Ru 0.01 0.00 -4.16"}, "other site 1": {"energy_over_the_lowest_site_eV": 0.402, "place": "an fcc hollow (above no atom of the second layer)", "nearest_neighbours_A": "3 Ru at 2.34", "height_over_the_clean_slab's_outermost_atom_A": 0.97, "most_displaced_atom_of_the_slab": "Ru, by 0.37 Å", "adatom's_Bader_charge_e": -0.35, "adatom's_Hirshfeld_moment_muB": 0.0, "change_in_the_work_function_eV": -0.19, "atoms_around_the_adatom_A": "Ru 0.00 0.00 0.00; Ru 0.00 -1.82 -1.46; Ru -1.58 0.91 -1.46; Ru 1.58 0.91 -1.46; Mg 0.00 3.11 -0.87; Mg 2.69 -1.56 -0.87; Mg -2.69 -1.56 -0.87; Ru 0.00 1.56 -3.64; Ru 1.35 -0.78 -3.64; Ru -1.35 -0.78 -3.64"}}, "clean_surface": {"work_function_eV": {"PBEsol": 4.54, "r²SCAN+rVV10": 4.56, "RPBE": 4.31}, "largest_Hirshfeld_moment_of_an_atom_muB": {"PBEsol": 0.0, "r²SCAN+rVV10": 0.32, "RPBE": 0.0}}, "free_atom": {"moment_muB": {"PBEsol": 4.0, "r²SCAN+rVV10": 4.0, "RPBE": 4.0}}, "notes_on_the_results": {"doubts": ["The clean slab is magnetic in r²SCAN+rVV10 (up to 0.32 μB on an atom), but not in PBEsol and RPBE. That magnetism may be an error of the functional, which its values then carry."]}, "run_times": ["r²SCAN+rVV10 relaxation of a bulk metal in the DFT code (2 atoms): 12 s on 8 vCPUs (AMD EPYC).", "r²SCAN+rVV10 relaxation of a clean slab (64 atoms): 2,083 s on 16 vCPUs (AMD EPYC).", "PBEsol relaxation of a bulk metal in the DFT code (2 atoms): 8 s on 8 vCPUs (AMD EPYC).", "PBEsol relaxation of a clean slab, 2 runs (64 atoms): 71 to 288 s each on 16 vCPUs (AMD EPYC).", "search for sites and paths on the learned potential PET-MAD-S v1.6.0 (65 atoms): 536 s on 8 vCPUs (AMD EPYC).", "PBEsol single points that steer the search in the DFT code, 8 runs (65 atoms): 84 to 216 s each on 16 vCPUs (AMD EPYC, Intel Xeon).", "search for sites and paths on the learned potential PET-OMAD-S v1.0.0, corrected to the DFT points so far, 4 runs (65 atoms): 177 to 303 s each on 8 vCPUs (AMD EPYC).", "PBEsol points that settle a minimum, and its search for lower states, in the DFT code, 3 runs (65 atoms): 329 to 476 s each on 16 vCPUs (AMD EPYC, Intel Xeon).", "PBEsol points that settle a saddle, and its search for lower states, in the DFT code, 4 runs (65 atoms): 445 to 1,457 s each on 16 vCPUs (AMD EPYC, Intel Xeon).", "PBEsol single point of a clean slab, with the search for lower states, in the DFT code (64 atoms): 282 s on 16 vCPUs (AMD EPYC).", "PBEsol states of a free atom in the DFT code (1 atoms): 14 s on 8 vCPUs (AMD EPYC).", "PBEsol single points for the adatom's vibrations in the DFT code, 3 runs (65 atoms): 167 to 183 s each on 16 vCPUs (AMD EPYC).", "r²SCAN+rVV10 single point of a clean slab, with the search for lower states, in the DFT code (64 atoms): 1,184 s on 16 vCPUs (AMD EPYC).", "r²SCAN+rVV10 states of a free atom in the DFT code (1 atoms): 40 s on 8 vCPUs (AMD EPYC).", "r²SCAN+rVV10 points that settle a minimum, and its search for lower states, in the DFT code (65 atoms): 1,191 s on 16 vCPUs (AMD EPYC).", "r²SCAN+rVV10 points that settle a saddle, and its search for lower states, in the DFT code, 3 runs (65 atoms): 1,026 to 1,322 s each on 16 vCPUs (AMD EPYC).", "RPBE relaxation of a bulk metal in the DFT code (2 atoms): 8 s on 8 vCPUs (AMD EPYC).", "RPBE relaxation of a clean slab, 2 runs (64 atoms): 82 to 372 s each on 16 vCPUs (AMD EPYC, Intel Xeon).", "RPBE single point of a clean slab, with the search for lower states, in the DFT code (64 atoms): 280 s on 16 vCPUs (AMD EPYC).", "RPBE states of a free atom in the DFT code (1 atoms): 16 s on 8 vCPUs (AMD EPYC).", "RPBE points that settle a minimum, and its search for lower states, in the DFT code (65 atoms): 385 s on 16 vCPUs (AMD EPYC).", "RPBE points that settle a saddle, and its search for lower states, in the DFT code, 3 runs (65 atoms): 499 to 610 s each on 16 vCPUs (AMD EPYC)."]}